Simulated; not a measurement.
{"formula": "Cd(H2PO2)2", "space_group": "C2/c", "property": "refractive index and optical absorption", "method": {"name": "r²SCAN+rVV10 by independent particles, moved to HSE06's gap, without excitons, local fields, phonons or spin–orbit coupling", "program": "dft", "known_error": "In our tests on 54 crystals with direct gaps over 1.2 eV, it missed the refractive index measured below the gap by 3% on average, while Abbe numbers were about a quarter too high, and absorption near the edge was often only half the measured."}, "notes": ["Local fields would lower the index and the absorption most for light polarised perpendicular to its layers. In our tests on four layered semiconductors, that index less the one within the layers was 0.2 to 0.6 too high, so a large birefringence may be half the real one, and a small one many times too small or of the wrong sign.", "The onsets share the error of HSE06's gap. In our tests on 19 crystals other than halides to which it gave over 6 eV, HSE06 missed the measured gap, mostly an edge of absorption, by 0.65 eV on average, and was usually too narrow.", "Coordinates of k are in the reciprocal axes of the conventional cell.", "The remaining notes are on the crystal's structure and ground state.", "The gap in r²SCAN+rVV10 is typically 20 to 30% too narrow, by our tests."], "structure": {"cell": {"a": 15.118, "b": 5.468, "c": 6.397, "beta": 103.09}, "sites": [["Cd", "4e", 0, 0.1759, 0.25], ["H", "8f", 0.1706, 0.2114, 0.9423], ["H", "8f", 0.2215, 0.3005, 0.6512], ["P", "8f", 0.1427, 0.3095, 0.734], ["O", "8f", 0.0727, 0.1322, 0.6077], ["O", "8f", 0.1153, 0.4272, 0.246]], "relaxed_in": "r²SCAN+rVV10", "starting_structure": "a measured one from the Crystallography Open Database"}, "values": {"refractive_index_at_long_wavelengths": 1.65, "electronic_permittivity": 2.74, "refractive_index_at_589_nm": 1.67, "refractive_index_at_589_nm_by_polarisation": {"at 27° from c": 1.64, "at 40° from a": 1.68, "along b": 1.69}, "birefringence_at_long_wavelengths": 0.05, "birefringence_at_589_nm": 0.051, "abbe_number": 55, "onset_of_direct_absorption_at_1_per_μm_eV": 6.47, "onset_above_band_gap_eV": 0.11, "onset_of_direct_absorption_at_10_per_μm_eV": 6.98, "direct_absorption_at_589_nm_per_μm": 0, "efficiency_of_an_ideal_solar_cell_0.5_μm_thick_by_direct_absorption_percent": 0.0}, "ground_state": {"method": "r²SCAN+rVV10", "program": "dft", "energy_above_hull_meV_per_atom": 50, "magnetic_order": "none"}, "notes_on_the_results": {"notes": ["Every transition is moved up by 1.13 eV, which makes the least direct gap 6.44 eV, as in HSE06. The band gap in HSE06 is 6.36 eV, and without phonons nothing is absorbed between the two.", "The transition across r²SCAN+rVV10's least direct gap, at a point near k = (0.85, 0.26, −0.19), is weak: its Kane energy 2|p|²/m is 0.13 eV, as a mean over polarisations. The first transition at that point whose mean Kane energy is 1 eV or more lies 1.95 eV higher.", "Some polarisation reaches 1 per μm at 6.44 eV, and at 6.66 eV all of them do, a spread of 0.21 eV. The first polarisation lies at 30° from c and the last along b, 90° apart.", "Up to 13 eV, the mean ε₂, smoothed, has peaks of 2.6 at 9.2 eV and 3.3 at 11.4 eV."]}, "run_times": {"this_property": ["HSE06 single point with band energies (22 atoms, 30 k-points, bands at 9 k-points): 27 s on 16 vCPUs (AMD EPYC).", "r²SCAN+rVV10 single point with independent-particle optics, 2 runs (22 atoms, 75 k-points): 12 s (1 k-point for the optics, 39 empty bands) and 96 s (59 empty bands) on 16 vCPUs (AMD EPYC).", "Together these used 36 vCPU-minutes."]}}